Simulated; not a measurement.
{"formula": "Ti8Al4CN3", "space_group": "P-3m1", "property": "optical response and colour of a metal", "method": {"name": "r²SCAN", "program": "dft", "known_error": "In our tests on 21 metals, its reflectance near 633 nm missed the measured one by 4 percentage points in the median, but by 19 to 28 in copper, TiN and AuAl₂, and in an earlier test by 38 in VN."}, "notes": ["The spectrum is that of independent particles, without local fields or spin–orbit coupling. The free electrons' damping isn't calculated, but taken as 0.1 eV. The transitions between bands are smeared by 0.1 eV, and their lifetimes, which would smooth peaks and dips, are left out.", "A reflectance is a flat surface's at normal incidence, and the colour is that of its mirror reflection in daylight. They and ε are means over polarisations. The film is free-standing and has that mean ε, and the sunlight is AM1.5G. The sphere is far smaller than the wavelength, and a value for a range is a mean over photon energy. The dip is the lowest clear local minimum from 390 to 750 nm, and its place is only rough.", "The lowest plasmon is taken as the first energy at which ε₁ rises through zero with an ε₂ under 2, or under 5 if that zero is sharp. The strongest peak of energy loss can lie far higher. Over 8 eV ε₁ often grazes zero, so the plasmon can be many eV wide, and another zero could have counted. Its energy hasn't been tested against measurement."], "structure": {"cell": {"a": 2.997, "c": 27.257}, "sites": [["Ti", "2d", "1/3", "2/3", 0.0428], ["Ti", "2d", "1/3", "2/3", 0.2089], ["Ti", "2d", "1/3", "2/3", 0.5425], ["Ti", "2d", "1/3", "2/3", 0.7062], ["Al", "2d", "1/3", "2/3", 0.3758], ["Al", "2d", "1/3", "2/3", 0.8734], ["C", "1a", 0, 0, 0], ["N", "1b", 0, 0, 0.5], ["N", "2c", 0, 0, 0.2512]], "relaxed_in": "r²SCAN", "starting_structure": "a calculated one from the Materials Project"}, "values": {"unscreened_plasma_energy_of_free_electrons_eV": 3.21, "least_unscreened_plasma_energy_over_polarisations_eV": 2.2, "polarisation_of_plasmon_and_onset": "across c", "lowest_plasmon_eV": 16.1, "interband_onset_eV": null, "reflectance_percent": {"450 nm": 51, "550 nm": 48, "633 nm": 44, "650 nm": 43}, "permittivity_at_633_nm": {"ε1": 6.5, "ε2": 15}, "dip_in_reflectance": {"wavelength_nm": 650, "reflectance_percent": 43}, "interband_ε2": {"0.5 eV": 39, "0.75 eV": 28, "1 eV": 28, "1.25 eV": 25, "1.5 eV": 21, "2 eV": 15, "3 eV": 14, "5 eV": 15}, "colour_CIELAB": {"L*": 74, "a*": -3, "b*": -3, "C*": 4}, "sunlight_absorbed_by_an_opaque_piece_percent": 48, "daylight_through_a_10_nm_film_percent": 25, "width_of_hyperbolic_range_eV": 0.0, "absorption_of_a_small_sphere_in_water_um2_per_um3": {"400 to 700 nm": 14, "700 to 1350 nm": 6.3}, "mean_interband_ε2_from_800_to_2500_nm": 27}, "ground_state": {"method": "r²SCAN", "program": "dft", "energy_above_hull_meV_per_atom": 3, "magnetic_order": "none"}, "notes_on_the_results": {"notes": ["The free electrons' plasma energy is 3.21 eV (3.6 across c and 2.2 along c). The plasmon is given for light polarised across c, where the crystal conducts best. That polarisation's ε₁ first rises through zero at 0.94 eV, but with an ε₂ of 31 that is too damped to count as a plasmon. The lowest zero that is sharp, or has little loss, is the plasmon at 16.10 eV.", "Up to 8 eV, the mean ε₂ of the transitions between bands has local peaks of 20 at 2.4 eV and 15 at 5.0 eV. For light polarised across c, the ε₂ of the transitions between bands is already over 1 at 0.3 eV, the lowest energy that is looked at, so no onset is given. A clear window, in which it stays under 1 just above the plasmon, is looked for only where the plasmon lies under 5 eV.", "At 633 nm, depending on the polarisation, it reflects 42% across c and 47% along c, a contrast of 6 points by the unrounded values.", "Between 0.5 and 5 eV, a small sphere of it in water absorbs with its most prominent peak at 4.48 eV, where its cross-section for each volume is 38 μm² per μm³ and ε is 0.53 + 11i for the polarisation that absorbs most. The sphere's plasmon needs ε₁ near −3.5 and a small ε₂.", "From 1.04 eV to 1.64 eV, ε₁ is negative for one polarisation and positive for another, and that is the widest of several such stretches. But to count as hyperbolic it has to be larger in size than ε₂ in both, and no such range is 0.05 eV wide. Within that stretch it comes nearest at 1.52 eV, where ε is −1.0 + 19i across c and 2.8 + 23i along c."]}, "run_times": {"this_property": ["r²SCAN single point with independent-particle optics (16 atoms, 441 k-points, 174 bands, k·p interpolation between the k-points): 46 s on 16 vCPUs (AMD EPYC)."]}}